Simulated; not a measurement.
{"series": "Guests on B's site in BN (P6_3/mmc)", "what_changes": "the guest", "about": "These values are gathered from the members' own records, and the series may have further members that aren't given here. A pair of members is compared in the methods that have both. The methods disagree on it if two put it in opposite orders, each by more than any stated margin, and it's otherwise too close to tell if one is within that margin. Signs are counted likewise. A percentage is null where the mean size is within the margin. Agreement between methods doesn't show that they're right.", "quantities": [{"quantity": "the donor level, at which it stops being positive, in eV below the conduction-band bottom", "methods_and_checks": ["Each member is one guest atom in a supercell at one k-point, corrected for the cell's size, and usually by a larger cell in r²SCAN, which in narrow gaps has four. With VASP its structures were searched for in PBEsol and relaxed in r²SCAN, with rVV10 where that is named. The hybrids HSE06 and DD-RSH-CAM, in our DFT code, start mainly from those and from each other's, and r²SCAN's levels are set against HSE06's band edges, so the three aren't independent. Spin–orbit coupling is left out. Where an element has several sites, members may be on different ones. A value that isn't settled is left out, and the members' own records have further doubts. On 104 measured levels r²SCAN was 14% of the gap off on average, which passed our mark. It missed on 3d metals on a site and in Ge. On 105 measured levels HSE06 was 13% of the gap off on average, which passed our mark. It missed on 3d metals on a site, on interstitials and in Ge. On 98 measured levels DD-RSH-CAM was 16% of the gap off on average, which passed our mark. It missed on 3d metals on a site, on interstitials, in Ge, on single acceptors, on interstitial hydrogen and on 3d metals. The tests of the method as it's run here weren't blind: the calculation, and our rules for which values count, were refined after results on those cases had been seen, though nothing was fitted to them. In earlier blind tests against measurement, all three passed our mark on hydrogen and missed it on single donors, and r²SCAN passed it on 3d metals and missed it on single acceptors. A level in the gap is never negative, so the tally of signs says nothing here."], "members": [{"member": "Li", "note": "None was found in r²SCAN+rVV10. In HSE06 and DD-RSH-CAM a state came from a start with a further trapped hole, which r²SCAN+rVV10 wasn't given.", "HSE06": 5.2, "DD-RSH-CAM": 5.51}, {"member": "Be", "note": "None is counted, though there may be one, in r²SCAN+rVV10 and HSE06.", "DD-RSH-CAM": 6.34}, {"member": "C", "r²SCAN+rVV10": 2.05, "HSE06": 2.01, "DD-RSH-CAM": 2.48}, {"member": "Na", "note": "It was also given starting structures that our other runs suggested, which other members may have lacked.", "r²SCAN+rVV10": 5.06, "HSE06": 5.13, "DD-RSH-CAM": 5.41}, {"member": "Mg", "r²SCAN+rVV10": 4.27, "HSE06": 4.44, "DD-RSH-CAM": 5.05}, {"member": "Al", "note": "It rests on a trapped carrier's orbital in r²SCAN+rVV10. It isn't settled in HSE06.", "r²SCAN+rVV10": 4.91, "DD-RSH-CAM": 6.08}, {"member": "Si", "r²SCAN+rVV10": 1.96, "HSE06": 1.85, "DD-RSH-CAM": 2.38}, {"member": "P", "r²SCAN+rVV10": 3.83, "HSE06": 3.92, "DD-RSH-CAM": 4.38}, {"member": "K", "note": "None is counted, though there may be one, in r²SCAN+rVV10. It isn't settled in HSE06 and DD-RSH-CAM."}, {"member": "Ca", "r²SCAN+rVV10": 4.05, "HSE06": 4.22, "DD-RSH-CAM": 4.81}, {"member": "Sc", "note": "It rests on a trapped carrier's orbital in r²SCAN+rVV10.", "r²SCAN+rVV10": 4.63, "HSE06": 5.15, "DD-RSH-CAM": 5.7}, {"member": "Ti", "r²SCAN+rVV10": 2.25, "HSE06": 2.41, "DD-RSH-CAM": 3.15}, {"member": "V", "r²SCAN+rVV10": 3.28, "HSE06": 3.49, "DD-RSH-CAM": 4.51}, {"member": "Cr", "r²SCAN+rVV10": 3.3, "HSE06": 3.63, "DD-RSH-CAM": 4.84}, {"member": "Mn", "r²SCAN+rVV10": 3.31, "HSE06": 3.71, "DD-RSH-CAM": 4.83}, {"member": "Fe", "r²SCAN+rVV10": 4.24, "HSE06": 4.83, "DD-RSH-CAM": 5.77}, {"member": "Co", "r²SCAN+rVV10": 3.92, "HSE06": 4.39, "DD-RSH-CAM": 5.53}, {"member": "Ni", "r²SCAN+rVV10": 4.47, "HSE06": 4.94, "DD-RSH-CAM": 5.44}, {"member": "Cu", "r²SCAN+rVV10": 4.96, "HSE06": 5.37, "DD-RSH-CAM": 5.57}, {"member": "Ga", "note": "It rests on a trapped carrier's orbital in r²SCAN+rVV10. It isn't settled in HSE06.", "r²SCAN+rVV10": 4.93, "DD-RSH-CAM": 6.06}, {"member": "Ge", "r²SCAN+rVV10": 2.77, "HSE06": 2.56, "DD-RSH-CAM": 3.03}, {"member": "As", "r²SCAN+rVV10": 4.65, "HSE06": 4.66, "DD-RSH-CAM": 5.14}, {"member": "Sr", "r²SCAN+rVV10": 3.96, "HSE06": 4.12, "DD-RSH-CAM": 4.73}, {"member": "Y", "note": "It rests on a trapped carrier's orbital in r²SCAN+rVV10.", "r²SCAN+rVV10": 4.31, "HSE06": 4.87, "DD-RSH-CAM": 5.42}, {"member": "Zr", "r²SCAN+rVV10": 1.85, "HSE06": 1.83, "DD-RSH-CAM": 2.32}, {"member": "Nb", "r²SCAN+rVV10": 2.71, "HSE06": 2.72, "DD-RSH-CAM": 3.3}, {"member": "Mo", "r²SCAN+rVV10": 2.61, "HSE06": 2.6, "DD-RSH-CAM": 3.2}, {"member": "Ru", "r²SCAN+rVV10": 3.5, "HSE06": 3.59, "DD-RSH-CAM": 4.34}, {"member": "Rh", "r²SCAN+rVV10": 4.12, "HSE06": 4.25, "DD-RSH-CAM": 4.9}, {"member": "Pd", "r²SCAN+rVV10": 3.97, "HSE06": 4.15, "DD-RSH-CAM": 4.85}, {"member": "Ag", "note": "None is counted, though there may be one, in r²SCAN+rVV10. It isn't settled in HSE06 and DD-RSH-CAM."}, {"member": "In", "r²SCAN+rVV10": 4.66, "HSE06": 4.95, "DD-RSH-CAM": 5.5}, {"member": "Sn", "r²SCAN+rVV10": 3.29, "HSE06": 3.06, "DD-RSH-CAM": 3.53}, {"member": "Sb", "r²SCAN+rVV10": 4.8, "HSE06": 4.82, "DD-RSH-CAM": 5.33}, {"member": "La", "r²SCAN+rVV10": 4.52, "HSE06": 4.74, "DD-RSH-CAM": 5.25}, {"member": "Ce", "r²SCAN+rVV10": 2.97, "HSE06": 3.33, "DD-RSH-CAM": 4.04}, {"member": "Gd", "note": "It rests on a trapped carrier's orbital in r²SCAN+rVV10. Its 4f electrons are held in the core.", "r²SCAN+rVV10": 4.33, "HSE06": 4.85, "DD-RSH-CAM": 5.39}, {"member": "Er", "note": "It rests on a trapped carrier's orbital in r²SCAN+rVV10. Its 4f electrons are held in the core.", "r²SCAN+rVV10": 4.38, "HSE06": 4.91, "DD-RSH-CAM": 5.45}, {"member": "Hf", "r²SCAN+rVV10": 1.66, "HSE06": 1.63, "DD-RSH-CAM": 2.13}, {"member": "Ta", "r²SCAN+rVV10": 2.44, "HSE06": 2.41, "DD-RSH-CAM": 2.93}, {"member": "W", "r²SCAN+rVV10": 2.45, "HSE06": 2.44, "DD-RSH-CAM": 2.83}, {"member": "Re", "r²SCAN+rVV10": 3.24, "HSE06": 3.24, "DD-RSH-CAM": 3.71}, {"member": "Ir", "r²SCAN+rVV10": 3.93, "HSE06": 3.96, "DD-RSH-CAM": 4.51}, {"member": "Pt", "r²SCAN+rVV10": 3.64, "HSE06": 3.74, "DD-RSH-CAM": 4.39}, {"member": "Au", "r²SCAN+rVV10": 4.49, "HSE06": 4.68, "DD-RSH-CAM": 5.5}, {"member": "Pb", "note": "It isn't settled in r²SCAN+rVV10.", "HSE06": 4.17, "DD-RSH-CAM": 4.64}, {"member": "Bi", "r²SCAN+rVV10": 5.04, "HSE06": 5.16, "DD-RSH-CAM": 5.97}], "agreement": {"margin": 0.05, "all methods": {"on_each_member's_sign": {"agree": 44, "disagree": 0}, "on_each_pair's_order": {"agree": 801, "disagree": 77, "too_close_to_tell": 64}}, "HSE06 against DD-RSH-CAM": {"on_each_member's_sign": {"agree": 42, "disagree": 0}, "on_each_pair's_order": {"agree": 768, "disagree": 37, "too_close_to_tell": 56}, "mean_difference": -0.609, "mean_absolute_difference_as_percent_of_the_mean_size": 13.6, "mean_absolute_difference_in_changes_between_members_as_percent_of_their_mean_size": 18.5}, "r²SCAN+rVV10 against DD-RSH-CAM": {"on_each_member's_sign": {"agree": 42, "disagree": 0}, "on_each_pair's_order": {"agree": 739, "disagree": 68, "too_close_to_tell": 54}, "mean_difference": -0.809, "mean_absolute_difference_as_percent_of_the_mean_size": 17.9, "mean_absolute_difference_in_changes_between_members_as_percent_of_their_mean_size": 31.4}}}, {"quantity": "the acceptor level, at which it turns negative, in eV above the valence-band top", "methods_and_checks": ["Each member is one guest atom in a supercell at one k-point, corrected for the cell's size, and usually by a larger cell in r²SCAN, which in narrow gaps has four. With VASP its structures were searched for in PBEsol and relaxed in r²SCAN, with rVV10 where that is named. The hybrids HSE06 and DD-RSH-CAM, in our DFT code, start mainly from those and from each other's, and r²SCAN's levels are set against HSE06's band edges, so the three aren't independent. Spin–orbit coupling is left out. Where an element has several sites, members may be on different ones. A value that isn't settled is left out, and the members' own records have further doubts. On 104 measured levels r²SCAN was 14% of the gap off on average, which passed our mark. It missed on 3d metals on a site and in Ge. On 105 measured levels HSE06 was 13% of the gap off on average, which passed our mark. It missed on 3d metals on a site, on interstitials and in Ge. On 98 measured levels DD-RSH-CAM was 16% of the gap off on average, which passed our mark. It missed on 3d metals on a site, on interstitials, in Ge, on single acceptors, on interstitial hydrogen and on 3d metals. The tests of the method as it's run here weren't blind: the calculation, and our rules for which values count, were refined after results on those cases had been seen, though nothing was fitted to them. In earlier blind tests against measurement, all three passed our mark on hydrogen and missed it on single donors, and r²SCAN passed it on 3d metals and missed it on single acceptors. A level in the gap is never negative, so the tally of signs says nothing here."], "members": [{"member": "Li", "note": "In HSE06 and DD-RSH-CAM a state came from a start with a further trapped hole, which r²SCAN+rVV10 wasn't given.", "r²SCAN+rVV10": 2.62, "HSE06": 2.49, "DD-RSH-CAM": 3.15}, {"member": "Be", "note": "It rests on a trapped carrier's orbital in r²SCAN+rVV10.", "r²SCAN+rVV10": 1.24, "HSE06": 0.82, "DD-RSH-CAM": 1.49}, {"member": "C", "r²SCAN+rVV10": 5.31, "HSE06": 5.39, "DD-RSH-CAM": 6.19}, {"member": "Na", "note": "It was also given starting structures that our other runs suggested, which other members may have lacked.", "r²SCAN+rVV10": 2.78, "HSE06": 2.66, "DD-RSH-CAM": 3.54}, {"member": "Mg", "r²SCAN+rVV10": 2.23, "HSE06": 2.0, "DD-RSH-CAM": 2.66}, {"member": "Al", "note": "It is (0/−2) in r²SCAN+rVV10 and DD-RSH-CAM. It isn't settled in HSE06.", "r²SCAN+rVV10": 5.07, "DD-RSH-CAM": 5.96}, {"member": "Si", "r²SCAN+rVV10": 3.68, "HSE06": 3.68, "DD-RSH-CAM": 4.62}, {"member": "P", "note": "None was found in r²SCAN+rVV10 and HSE06. None is counted, though there may be one, in DD-RSH-CAM."}, {"member": "Ca", "r²SCAN+rVV10": 2.48, "HSE06": 2.3, "DD-RSH-CAM": 3.0}, {"member": "Sc", "r²SCAN+rVV10": 4.97, "HSE06": 5.01, "DD-RSH-CAM": 5.76}, {"member": "Ti", "r²SCAN+rVV10": 4.37, "HSE06": 4.52, "DD-RSH-CAM": 5.41}, {"member": "V", "r²SCAN+rVV10": 4.49, "HSE06": 4.59, "DD-RSH-CAM": 5.39}, {"member": "Cr", "r²SCAN+rVV10": 4.41, "HSE06": 4.33, "DD-RSH-CAM": 5.02}, {"member": "Mn", "r²SCAN+rVV10": 3.54, "HSE06": 3.31, "DD-RSH-CAM": 3.53}, {"member": "Fe", "r²SCAN+rVV10": 3.8, "HSE06": 3.68, "DD-RSH-CAM": 4.71}, {"member": "Co", "r²SCAN+rVV10": 2.93, "HSE06": 2.62, "DD-RSH-CAM": 3.21}, {"member": "Ni", "r²SCAN+rVV10": 2.73, "HSE06": 2.49, "DD-RSH-CAM": 2.85}, {"member": "Cu", "r²SCAN+rVV10": 3.09, "HSE06": 2.81, "DD-RSH-CAM": 2.94}, {"member": "Zn", "note": "It rests on a trapped carrier's orbital in r²SCAN+rVV10.", "r²SCAN+rVV10": 2.54, "HSE06": 1.92, "DD-RSH-CAM": 2.58}, {"member": "Ga", "note": "It is (0/−2) in r²SCAN+rVV10 and DD-RSH-CAM. It isn't settled in HSE06.", "r²SCAN+rVV10": 4.63, "DD-RSH-CAM": 5.59}, {"member": "Ge", "r²SCAN+rVV10": 3.18, "HSE06": 3.35, "DD-RSH-CAM": 4.15}, {"member": "As", "note": "It is (0/−2) in each method.", "r²SCAN+rVV10": 5.12, "HSE06": 5.19, "DD-RSH-CAM": 6.08}, {"member": "Sr", "r²SCAN+rVV10": 2.43, "HSE06": 2.18, "DD-RSH-CAM": 2.96}, {"member": "Y", "r²SCAN+rVV10": 5.03, "HSE06": 5.06, "DD-RSH-CAM": 5.81}, {"member": "Zr", "r²SCAN+rVV10": 4.49, "HSE06": 4.55, "DD-RSH-CAM": 5.3}, {"member": "Nb", "r²SCAN+rVV10": 4.48, "HSE06": 4.47, "DD-RSH-CAM": 5.33}, {"member": "Mo", "r²SCAN+rVV10": 3.9, "HSE06": 3.85, "DD-RSH-CAM": 4.88}, {"member": "Ru", "r²SCAN+rVV10": 3.32, "HSE06": 3.38, "DD-RSH-CAM": 4.26}, {"member": "Rh", "r²SCAN+rVV10": 3.77, "HSE06": 3.75, "DD-RSH-CAM": 4.45}, {"member": "Pd", "r²SCAN+rVV10": 3.01, "HSE06": 2.9, "DD-RSH-CAM": 3.39}, {"member": "In", "note": "It is (0/−2) in HSE06 and DD-RSH-CAM.", "r²SCAN+rVV10": 3.96, "HSE06": 4.08, "DD-RSH-CAM": 4.94}, {"member": "Sn", "r²SCAN+rVV10": 2.72, "HSE06": 2.81, "DD-RSH-CAM": 3.56}, {"member": "Sb", "note": "It is (0/−2) in each method.", "r²SCAN+rVV10": 4.89, "HSE06": 4.94, "DD-RSH-CAM": 5.81}, {"member": "Ba", "note": "It rests on a trapped carrier's orbital in r²SCAN+rVV10.", "r²SCAN+rVV10": 2.71, "HSE06": 2.1, "DD-RSH-CAM": 2.76}, {"member": "La", "r²SCAN+rVV10": 4.98, "HSE06": 5.02, "DD-RSH-CAM": 5.79}, {"member": "Ce", "r²SCAN+rVV10": 4.63, "HSE06": 4.93, "DD-RSH-CAM": 5.75}, {"member": "Gd", "note": "Its 4f electrons are held in the core.", "r²SCAN+rVV10": 5.07, "HSE06": 5.11, "DD-RSH-CAM": 5.86}, {"member": "Er", "note": "Its 4f electrons are held in the core.", "r²SCAN+rVV10": 5.09, "HSE06": 5.12, "DD-RSH-CAM": 5.87}, {"member": "Hf", "r²SCAN+rVV10": 4.68, "HSE06": 4.71, "DD-RSH-CAM": 5.48}, {"member": "Ta", "r²SCAN+rVV10": 4.45, "HSE06": 4.41, "DD-RSH-CAM": 5.22}, {"member": "W", "r²SCAN+rVV10": 3.77, "HSE06": 3.79, "DD-RSH-CAM": 4.6}, {"member": "Re", "r²SCAN+rVV10": 3.98, "HSE06": 3.96, "DD-RSH-CAM": 4.71}, {"member": "Ir", "r²SCAN+rVV10": 3.8, "HSE06": 3.8, "DD-RSH-CAM": 4.51}, {"member": "Pt", "r²SCAN+rVV10": 3.14, "HSE06": 3.11, "DD-RSH-CAM": 3.72}, {"member": "Au", "r²SCAN+rVV10": 3.02, "HSE06": 2.94, "DD-RSH-CAM": 3.67}, {"member": "Pb", "note": "It rests on a trapped carrier's orbital in r²SCAN+rVV10.", "r²SCAN+rVV10": 2.27, "HSE06": 2.13, "DD-RSH-CAM": 3.01}, {"member": "Bi", "note": "It is (0/−2) in each method.", "r²SCAN+rVV10": 4.75, "HSE06": 4.82, "DD-RSH-CAM": 5.67}], "agreement": {"margin": 0.05, "all methods": {"on_each_member's_sign": {"agree": 46, "disagree": 0}, "on_each_pair's_order": {"agree": 942, "disagree": 39, "too_close_to_tell": 54}}, "DD-RSH-CAM against r²SCAN+rVV10": {"on_each_member's_sign": {"agree": 46, "disagree": 0}, "on_each_pair's_order": {"agree": 946, "disagree": 35, "too_close_to_tell": 54}, "mean_difference": 0.687, "mean_absolute_difference_as_percent_of_the_mean_size": 18.4, "mean_absolute_difference_in_changes_between_members_as_percent_of_their_mean_size": 28.2}, "HSE06 against r²SCAN+rVV10": {"on_each_member's_sign": {"agree": 44, "disagree": 0}, "on_each_pair's_order": {"agree": 888, "disagree": 14, "too_close_to_tell": 44}, "mean_difference": -0.063, "mean_absolute_difference_as_percent_of_the_mean_size": 3.6, "mean_absolute_difference_in_changes_between_members_as_percent_of_their_mean_size": 17.0}}}, {"quantity": "formation energy from the elements at 0 K, with the Fermi level in mid-gap, in eV", "methods_and_checks": ["The guest comes from its element at 0 K, and any atom that it replaces returns to its own, so no compound limits their chemical potentials. The Fermi level is in the middle of HSE06's gap, and each method has its own lowest charge there. The elements have r²SCAN's structures and magnetic orders in each method, but for weak moments and moves worth under 0.05 eV, and any change that r²SCAN found in a larger supercell is added in each. Unless it's noted otherwise, the r²SCAN and rev-vdW-DF2 values are VASP's, shifted by our DFT code's difference from it on single points in r²SCAN. The HSE06 value comes from the same code and supercells as its levels, with no dispersion forces. The rev-vdW-DF2 value comes from single points in VASP on r²SCAN's structures and spins, at each charge within 0.5 eV of the lowest in r²SCAN. HSE06's and rev-vdW-DF2's formation energies haven't been checked against measurements."], "members": [{"member": "Li", "note": "In HSE06 and DD-RSH-CAM a state came from a start with a further trapped hole, which r²SCAN+rVV10 wasn't given.", "r²SCAN+rVV10": 6.35, "HSE06": 6.69, "rev-vdW-DF2": 6.08}, {"member": "Be", "r²SCAN+rVV10": 1.86, "HSE06": 1.89, "rev-vdW-DF2": 1.81}, {"member": "C", "r²SCAN+rVV10": 3.72, "HSE06": 3.72, "rev-vdW-DF2": 3.56}, {"member": "Na", "note": "The charge in mid-gap is 0 in r²SCAN+rVV10, −1 in HSE06, −1 in rev-vdW-DF2. It was also given starting structures that our other runs suggested, which other members may have lacked.", "r²SCAN+rVV10": 7.66, "HSE06": 8.23, "rev-vdW-DF2": 7.43}, {"member": "Mg", "r²SCAN+rVV10": 5.09, "HSE06": 5.33, "rev-vdW-DF2": 5.01}, {"member": "Al", "r²SCAN+rVV10": 2.39, "rev-vdW-DF2": 2.53}, {"member": "Si", "r²SCAN+rVV10": 2.84, "HSE06": 2.91, "rev-vdW-DF2": 3.08}, {"member": "P", "r²SCAN+rVV10": 3.74, "HSE06": 3.81, "rev-vdW-DF2": 3.71}, {"member": "Ca", "r²SCAN+rVV10": 5.32, "HSE06": 5.88, "rev-vdW-DF2": 5.08}, {"member": "Sc", "note": "HSE06's value rests on elemental Sc, and a hybrid is poorly suited to a metal with partly filled d bands.", "r²SCAN+rVV10": 2.45, "HSE06": 2.64, "rev-vdW-DF2": 2.5}, {"member": "Ti", "note": "HSE06's value rests on elemental Ti, and a hybrid is poorly suited to a metal with partly filled d bands.", "r²SCAN+rVV10": 2.99, "HSE06": 3.07, "rev-vdW-DF2": 3.19}, {"member": "V", "note": "HSE06's value rests on elemental V, and a hybrid is poorly suited to a metal with partly filled d bands.", "r²SCAN+rVV10": 3.99, "HSE06": 3.46, "rev-vdW-DF2": 4.41}, {"member": "Cr", "note": "HSE06's value rests on elemental Cr, and a hybrid is poorly suited to a magnetic metal.", "r²SCAN+rVV10": 4.76, "HSE06": 4.74, "rev-vdW-DF2": 5.14}, {"member": "Mn", "note": "HSE06's value rests on elemental Mn, and a hybrid is poorly suited to a magnetic metal.", "r²SCAN+rVV10": 5.18, "HSE06": 5.12, "rev-vdW-DF2": 5.53}, {"member": "Fe", "note": "HSE06's value rests on elemental Fe, and a hybrid is poorly suited to a magnetic metal.", "r²SCAN+rVV10": 5.92, "HSE06": 5.54, "rev-vdW-DF2": 6.33}, {"member": "Co", "note": "The charge in mid-gap is 0 in r²SCAN+rVV10, −1 in HSE06, 0 in rev-vdW-DF2. HSE06's value rests on elemental Co, and a hybrid is poorly suited to a magnetic metal.", "r²SCAN+rVV10": 6.55, "HSE06": 6.03, "rev-vdW-DF2": 6.76}, {"member": "Ni", "note": "HSE06's value rests on elemental Ni, and a hybrid is poorly suited to a magnetic metal.", "r²SCAN+rVV10": 6.83, "HSE06": 6.33, "rev-vdW-DF2": 7.06}, {"member": "Cu", "r²SCAN+rVV10": 7.56, "HSE06": 7.88, "rev-vdW-DF2": 7.61}, {"member": "Zn", "r²SCAN+rVV10": 6.19, "rev-vdW-DF2": 6.13}, {"member": "Ga", "r²SCAN+rVV10": 4.44, "rev-vdW-DF2": 4.54}, {"member": "Ge", "note": "The charge in mid-gap is 0 in r²SCAN+rVV10, +1 in HSE06, 0 in rev-vdW-DF2.", "r²SCAN+rVV10": 5.69, "HSE06": 5.67, "rev-vdW-DF2": 5.76}, {"member": "As", "r²SCAN+rVV10": 5.15, "HSE06": 5.29, "rev-vdW-DF2": 5.12}, {"member": "Sr", "r²SCAN+rVV10": 5.96, "HSE06": 6.54, "rev-vdW-DF2": 5.69}, {"member": "Y", "note": "HSE06's value rests on elemental Y, and a hybrid is poorly suited to a metal with partly filled d bands.", "r²SCAN+rVV10": 3.3, "HSE06": 3.67, "rev-vdW-DF2": 3.36}, {"member": "Zr", "note": "HSE06's value rests on elemental Zr, and a hybrid is poorly suited to a metal with partly filled d bands.", "r²SCAN+rVV10": 3.51, "HSE06": 3.77, "rev-vdW-DF2": 3.73}, {"member": "Nb", "note": "HSE06's value rests on elemental Nb, and a hybrid is poorly suited to a metal with partly filled d bands.", "r²SCAN+rVV10": 5.66, "HSE06": 5.76, "rev-vdW-DF2": 5.89}, {"member": "Mo", "note": "HSE06's value rests on elemental Mo, and a hybrid is poorly suited to a metal with partly filled d bands.", "r²SCAN+rVV10": 6.88, "HSE06": 6.97, "rev-vdW-DF2": 7.13}, {"member": "Ru", "note": "HSE06's value rests on elemental Ru, and a hybrid is poorly suited to a metal with partly filled d bands.", "r²SCAN+rVV10": 7.69, "HSE06": 7.4, "rev-vdW-DF2": 7.73}, {"member": "Rh", "note": "HSE06's value rests on elemental Rh, and a hybrid is poorly suited to a metal with partly filled d bands.", "r²SCAN+rVV10": 7.52, "HSE06": 7.28, "rev-vdW-DF2": 7.44}, {"member": "Pd", "note": "HSE06's value rests on elemental Pd, and a hybrid is poorly suited to a metal with partly filled d bands.", "r²SCAN+rVV10": 8.67, "HSE06": 8.76, "rev-vdW-DF2": 8.49}, {"member": "In", "r²SCAN+rVV10": 7.18, "HSE06": 7.48, "rev-vdW-DF2": 7.34}, {"member": "Sn", "note": "The charge in mid-gap is −1 in r²SCAN+rVV10, 0 in HSE06, −1 in rev-vdW-DF2.", "r²SCAN+rVV10": 7.52, "HSE06": 7.92, "rev-vdW-DF2": 7.25}, {"member": "Sb", "r²SCAN+rVV10": 6.57, "HSE06": 6.87, "rev-vdW-DF2": 6.51}, {"member": "Ba", "r²SCAN+rVV10": 6.44, "rev-vdW-DF2": 6.12}, {"member": "La", "note": "HSE06's value rests on elemental La, and a hybrid is poorly suited to a metal with partly filled d bands.", "r²SCAN+rVV10": 3.93, "HSE06": 4.46, "rev-vdW-DF2": 3.98}, {"member": "Ce", "note": "HSE06's value rests on elemental Ce, and a hybrid is poorly suited to a metal with partly filled d bands.", "r²SCAN+rVV10": 3.88, "HSE06": 3.54, "rev-vdW-DF2": 4.2}, {"member": "Gd", "note": "The 4f electrons of Gd are held in the core, in the metal too, which may move all these values alike by some tenths of an eV. Its 4f electrons are held in the core.", "r²SCAN+rVV10": 3.52, "HSE06": 3.99, "rev-vdW-DF2": 3.67}, {"member": "Er", "note": "The shift of VASP's values is 0.20 eV upwards. The 4f electrons of Er are held in the core, in the metal too, which may move all these values alike by some tenths of an eV. Its 4f electrons are held in the core.", "r²SCAN+rVV10": 3.26, "HSE06": 3.73, "rev-vdW-DF2": 3.45}, {"member": "Hf", "note": "HSE06's value rests on elemental Hf, and a hybrid is poorly suited to a metal with partly filled d bands.", "r²SCAN+rVV10": 3.36, "HSE06": 3.69, "rev-vdW-DF2": 3.65}, {"member": "Ta", "note": "HSE06's value rests on elemental Ta, and a hybrid is poorly suited to a metal with partly filled d bands.", "r²SCAN+rVV10": 5.84, "HSE06": 6.02, "rev-vdW-DF2": 6.04}, {"member": "W", "note": "HSE06's value rests on elemental W, and a hybrid is poorly suited to a metal with partly filled d bands.", "r²SCAN+rVV10": 7.62, "HSE06": 7.81, "rev-vdW-DF2": 7.79}, {"member": "Re", "note": "HSE06's value rests on elemental Re, and a hybrid is poorly suited to a metal with partly filled d bands.", "r²SCAN+rVV10": 8.29, "HSE06": 8.3, "rev-vdW-DF2": 8.16}, {"member": "Ir", "note": "HSE06's value rests on elemental Ir, and a hybrid is poorly suited to a metal with partly filled d bands.", "r²SCAN+rVV10": 8.46, "HSE06": 8.37, "rev-vdW-DF2": 8.29}, {"member": "Pt", "note": "HSE06's value rests on elemental Pt, and a hybrid is poorly suited to a metal with partly filled d bands.", "r²SCAN+rVV10": 9.13, "HSE06": 9.18, "rev-vdW-DF2": 8.94}, {"member": "Au", "r²SCAN+rVV10": 10.12, "HSE06": 10.53, "rev-vdW-DF2": 9.95}, {"member": "Pb", "r²SCAN+rVV10": 8.28, "HSE06": 8.8, "rev-vdW-DF2": 8.0}, {"member": "Bi", "r²SCAN+rVV10": 7.54, "HSE06": 7.96, "rev-vdW-DF2": 7.44}], "agreement": {"margin": 0.1, "all methods": {"on_each_member's_sign": {"agree": 47, "disagree": 0}, "on_each_pair's_order": {"agree": 978, "disagree": 53, "too_close_to_tell": 50}}, "rev-vdW-DF2 against r²SCAN+rVV10": {"on_each_member's_sign": {"agree": 47, "disagree": 0}, "on_each_pair's_order": {"agree": 1018, "disagree": 9, "too_close_to_tell": 54}, "mean_difference": 0.0385, "mean_absolute_difference_as_percent_of_the_mean_size": 3.2, "mean_absolute_difference_in_changes_between_members_as_percent_of_their_mean_size": 10.2}, "HSE06 against r²SCAN+rVV10": {"on_each_member's_sign": {"agree": 43, "disagree": 0}, "on_each_pair's_order": {"agree": 826, "disagree": 31, "too_close_to_tell": 46}, "mean_difference": 0.132, "mean_absolute_difference_as_percent_of_the_mean_size": 4.7, "mean_absolute_difference_in_changes_between_members_as_percent_of_their_mean_size": 14.4}}}, {"quantity": "its charge with the Fermi level in mid-gap", "methods_and_checks": ["Each member is one guest atom in a supercell at one k-point, corrected for the cell's size, and usually by a larger cell in r²SCAN, which in narrow gaps has four. With VASP its structures were searched for in PBEsol and relaxed in r²SCAN, with rVV10 where that is named. The hybrids HSE06 and DD-RSH-CAM, in our DFT code, start mainly from those and from each other's, and r²SCAN's levels are set against HSE06's band edges, so the three aren't independent. Spin–orbit coupling is left out. Where an element has several sites, members may be on different ones. A value that isn't settled is left out, and the members' own records have further doubts. On 104 measured levels r²SCAN was 14% of the gap off on average, which passed our mark. It missed on 3d metals on a site and in Ge. On 105 measured levels HSE06 was 13% of the gap off on average, which passed our mark. It missed on 3d metals on a site, on interstitials and in Ge. On 98 measured levels DD-RSH-CAM was 16% of the gap off on average, which passed our mark. It missed on 3d metals on a site, on interstitials, in Ge, on single acceptors, on interstitial hydrogen and on 3d metals. The tests of the method as it's run here weren't blind: the calculation, and our rules for which values count, were refined after results on those cases had been seen, though nothing was fitted to them. In earlier blind tests against measurement, all three passed our mark on hydrogen and missed it on single donors, and r²SCAN passed it on 3d metals and missed it on single acceptors. In the tallies, a charge of 0 or two equal charges count as too close to tell."], "members": [{"member": "Li", "note": "In HSE06 and DD-RSH-CAM a state came from a start with a further trapped hole, which r²SCAN+rVV10 wasn't given.", "r²SCAN+rVV10": -1.0, "HSE06": -1.0, "DD-RSH-CAM": -1.0}, {"member": "Be", "r²SCAN+rVV10": -1.0, "HSE06": -1.0, "DD-RSH-CAM": -1.0}, {"member": "C", "r²SCAN+rVV10": 1.0, "HSE06": 1.0, "DD-RSH-CAM": 1.0}, {"member": "Na", "note": "It was also given starting structures that our other runs suggested, which other members may have lacked.", "r²SCAN+rVV10": 0.0, "HSE06": -1.0, "DD-RSH-CAM": 0.0}, {"member": "Mg", "r²SCAN+rVV10": -1.0, "HSE06": -1.0, "DD-RSH-CAM": -1.0}, {"member": "Al", "r²SCAN+rVV10": 0.0, "DD-RSH-CAM": 0.0}, {"member": "Si", "r²SCAN+rVV10": 1.0, "HSE06": 1.0, "DD-RSH-CAM": 1.0}, {"member": "P", "r²SCAN+rVV10": 0.0, "HSE06": 0.0, "DD-RSH-CAM": 0.0}, {"member": "Ca", "r²SCAN+rVV10": -1.0, "HSE06": -1.0, "DD-RSH-CAM": -1.0}, {"member": "Sc", "r²SCAN+rVV10": 0.0, "HSE06": 0.0, "DD-RSH-CAM": 0.0}, {"member": "Ti", "r²SCAN+rVV10": 1.0, "HSE06": 1.0, "DD-RSH-CAM": 1.0}, {"member": "V", "r²SCAN+rVV10": 0.0, "HSE06": 0.0, "DD-RSH-CAM": 0.0}, {"member": "Cr", "r²SCAN+rVV10": 0.0, "HSE06": 0.0, "DD-RSH-CAM": 0.0}, {"member": "Mn", "r²SCAN+rVV10": 0.0, "HSE06": 0.0, "DD-RSH-CAM": 0.0}, {"member": "Fe", "r²SCAN+rVV10": 0.0, "HSE06": 0.0, "DD-RSH-CAM": 0.0}, {"member": "Co", "r²SCAN+rVV10": 0.0, "HSE06": -1.0, "DD-RSH-CAM": -1.0}, {"member": "Ni", "r²SCAN+rVV10": -1.0, "HSE06": -1.0, "DD-RSH-CAM": -1.0}, {"member": "Cu", "r²SCAN+rVV10": 0.0, "HSE06": 0.0, "DD-RSH-CAM": -1.0}, {"member": "Zn", "r²SCAN+rVV10": -1.0}, {"member": "Ga", "r²SCAN+rVV10": 0.0, "DD-RSH-CAM": 0.0}, {"member": "Ge", "r²SCAN+rVV10": 0.0, "HSE06": 1.0, "DD-RSH-CAM": 1.0}, {"member": "As", "r²SCAN+rVV10": 0.0, "HSE06": 0.0, "DD-RSH-CAM": 0.0}, {"member": "Sr", "r²SCAN+rVV10": -1.0, "HSE06": -1.0, "DD-RSH-CAM": -1.0}, {"member": "Y", "r²SCAN+rVV10": 0.0, "HSE06": 0.0, "DD-RSH-CAM": 0.0}, {"member": "Zr", "r²SCAN+rVV10": 1.0, "HSE06": 1.0, "DD-RSH-CAM": 1.0}, {"member": "Nb", "r²SCAN+rVV10": 1.0, "HSE06": 1.0, "DD-RSH-CAM": 1.0}, {"member": "Mo", "r²SCAN+rVV10": 1.0, "HSE06": 1.0, "DD-RSH-CAM": 1.0}, {"member": "Ru", "r²SCAN+rVV10": 0.0, "HSE06": 0.0, "DD-RSH-CAM": 0.0}, {"member": "Rh", "r²SCAN+rVV10": 0.0, "HSE06": 0.0, "DD-RSH-CAM": 0.0}, {"member": "Pd", "r²SCAN+rVV10": 0.0, "HSE06": 0.0, "DD-RSH-CAM": 0.0}, {"member": "In", "r²SCAN+rVV10": 0.0, "HSE06": 0.0, "DD-RSH-CAM": 0.0}, {"member": "Sn", "r²SCAN+rVV10": -1.0, "HSE06": 0.0, "DD-RSH-CAM": 0.0}, {"member": "Sb", "r²SCAN+rVV10": 0.0, "HSE06": 0.0, "DD-RSH-CAM": 0.0}, {"member": "Ba", "r²SCAN+rVV10": -1.0}, {"member": "La", "r²SCAN+rVV10": 0.0, "HSE06": 0.0, "DD-RSH-CAM": 0.0}, {"member": "Ce", "r²SCAN+rVV10": 0.0, "HSE06": 0.0, "DD-RSH-CAM": 0.0}, {"member": "Gd", "note": "Its 4f electrons are held in the core.", "r²SCAN+rVV10": 0.0, "HSE06": 0.0, "DD-RSH-CAM": 0.0}, {"member": "Er", "note": "Its 4f electrons are held in the core.", "r²SCAN+rVV10": 0.0, "HSE06": 0.0, "DD-RSH-CAM": 0.0}, {"member": "Hf", "r²SCAN+rVV10": 1.0, "HSE06": 1.0, "DD-RSH-CAM": 1.0}, {"member": "Ta", "r²SCAN+rVV10": 1.0, "HSE06": 1.0, "DD-RSH-CAM": 1.0}, {"member": "W", "r²SCAN+rVV10": 1.0, "HSE06": 1.0, "DD-RSH-CAM": 1.0}, {"member": "Re", "r²SCAN+rVV10": 0.0, "HSE06": 0.0, "DD-RSH-CAM": 0.0}, {"member": "Ir", "r²SCAN+rVV10": 0.0, "HSE06": 0.0, "DD-RSH-CAM": 0.0}, {"member": "Pt", "r²SCAN+rVV10": 0.0, "HSE06": 0.0, "DD-RSH-CAM": 0.0}, {"member": "Au", "r²SCAN+rVV10": 0.0, "HSE06": 0.0, "DD-RSH-CAM": 0.0}, {"member": "Pb", "r²SCAN+rVV10": -1.0, "HSE06": -1.0, "DD-RSH-CAM": -1.0}, {"member": "Bi", "r²SCAN+rVV10": 0.0, "HSE06": 0.0, "DD-RSH-CAM": 0.0}], "agreement": {"all methods": {"on_each_member's_sign": {"agree": 16, "disagree": 0, "too_close_to_tell": 29}, "on_each_pair's_order": {"agree": 491, "disagree": 4, "too_close_to_tell": 495}}, "DD-RSH-CAM against r²SCAN+rVV10": {"on_each_member's_sign": {"agree": 16, "disagree": 0, "too_close_to_tell": 29}, "on_each_pair's_order": {"agree": 498, "disagree": 2, "too_close_to_tell": 490}, "mean_difference": 0.0, "mean_absolute_difference_as_percent_of_the_mean_size": 23.5, "mean_absolute_difference_in_changes_between_members_as_percent_of_their_mean_size": 27.7}, "HSE06 against r²SCAN+rVV10": {"on_each_member's_sign": {"agree": 16, "disagree": 0, "too_close_to_tell": 27}, "on_each_pair's_order": {"agree": 466, "disagree": 2, "too_close_to_tell": 435}, "mean_difference": 0.0, "mean_absolute_difference_as_percent_of_the_mean_size": 23.5, "mean_absolute_difference_in_changes_between_members_as_percent_of_their_mean_size": 28.0}}}, {"quantity": "the distance from the guest to its nearest atom at that charge, in Å", "methods_and_checks": ["It is VASP's, in the first supercell, after a search in PBEsol, and wasn't checked against measurement. Each functional relaxes from the last one's structure, and stops once it's predicted to gain under 8 meV more (16 in r²SCAN, after its first step), so distances may be a few hundredths of an Å off its own minimum, or still the last one's."], "members": [{"member": "Li", "note": "In HSE06 and DD-RSH-CAM a state came from a start with a further trapped hole, which r²SCAN+rVV10 wasn't given.", "r²SCAN+rVV10": 1.82}, {"member": "Be", "r²SCAN+rVV10": 1.54}, {"member": "C", "r²SCAN+rVV10": 1.37}, {"member": "Na", "note": "It was also given starting structures that our other runs suggested, which other members may have lacked.", "r²SCAN+rVV10": 2.23}, {"member": "Mg", "r²SCAN+rVV10": 1.89}, {"member": "Al", "r²SCAN+rVV10": 1.74}, {"member": "Si", "r²SCAN+rVV10": 1.65}, {"member": "P", "r²SCAN+rVV10": 1.69}, {"member": "Ca", "r²SCAN+rVV10": 2.16}, {"member": "Sc", "r²SCAN+rVV10": 1.94}, {"member": "Ti", "r²SCAN+rVV10": 1.82}, {"member": "V", "r²SCAN+rVV10": 1.86}, {"member": "Cr", "r²SCAN+rVV10": 1.84}, {"member": "Mn", "r²SCAN+rVV10": 1.81}, {"member": "Fe", "r²SCAN+rVV10": 1.83}, {"member": "Co", "r²SCAN+rVV10": 1.78}, {"member": "Ni", "r²SCAN+rVV10": 1.84}, {"member": "Cu", "r²SCAN+rVV10": 1.84}, {"member": "Zn", "r²SCAN+rVV10": 1.84}, {"member": "Ga", "r²SCAN+rVV10": 1.8}, {"member": "Ge", "r²SCAN+rVV10": 1.8}, {"member": "As", "r²SCAN+rVV10": 1.81}, {"member": "Sr", "r²SCAN+rVV10": 2.27}, {"member": "Y", "r²SCAN+rVV10": 2.08}, {"member": "Zr", "r²SCAN+rVV10": 1.96}, {"member": "Nb", "r²SCAN+rVV10": 1.92}, {"member": "Mo", "r²SCAN+rVV10": 1.9}, {"member": "Ru", "r²SCAN+rVV10": 1.91}, {"member": "Rh", "r²SCAN+rVV10": 1.95}, {"member": "Pd", "r²SCAN+rVV10": 1.93}, {"member": "In", "r²SCAN+rVV10": 1.99}, {"member": "Sn", "r²SCAN+rVV10": 2.06}, {"member": "Sb", "r²SCAN+rVV10": 1.98}, {"member": "Ba", "r²SCAN+rVV10": 2.39}, {"member": "La", "r²SCAN+rVV10": 2.21}, {"member": "Ce", "r²SCAN+rVV10": 2.21}, {"member": "Gd", "note": "Its 4f electrons are held in the core.", "r²SCAN+rVV10": 2.13}, {"member": "Er", "note": "Its 4f electrons are held in the core.", "r²SCAN+rVV10": 2.06}, {"member": "Hf", "r²SCAN+rVV10": 1.92}, {"member": "Ta", "r²SCAN+rVV10": 1.91}, {"member": "W", "r²SCAN+rVV10": 1.91}, {"member": "Re", "r²SCAN+rVV10": 1.93}, {"member": "Ir", "r²SCAN+rVV10": 1.96}, {"member": "Pt", "r²SCAN+rVV10": 1.96}, {"member": "Au", "r²SCAN+rVV10": 2.05}, {"member": "Pb", "r²SCAN+rVV10": 2.15}, {"member": "Bi", "r²SCAN+rVV10": 2.09}]}]}